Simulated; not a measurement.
{"formula": "Ca3Ni6Zn2", "space_group": "Im-3m", "property": "orbital make-up of the electronic states", "method": {"name": "r²SCAN, with Löwdin's projections of the states", "program": "our DFT code", "known_error": "In our tests on 61 crystals, our DFT code and VASP agreed within 0.05 eV on a centre and 1 point on a share nine times in ten, but another choice of orbitals often changes a share by 10 to 60% of itself, and typically moves a centre by 0.1 eV, or by 0.3 for an early metal's d and 0.7 for a metal's p."}, "notes": ["Our DFT code projects the states on free atoms' orbitals, made orthogonal by Löwdin's method, and our own script averages over energy, so counts and shares are approximate.", "A shell's centre is the mean energy of the middle 80% of its filled states, over all its element's atoms, and its marks are the means around their 10% and 90% points. Its count includes its share of the bonds, so a formally empty shell has one too.", "In our tests against measurement (in arXiv:1505.05245 and arXiv:2007.11150), r²SCAN put the d states of Zn and Cd 1.6 to 3.2 eV too high.", "Energies are from the Fermi level, and states are counted down to −12 eV, or −17 for Zn 3d. A shell may have gaps between its marks, so its centre is a mean and needn't be a level. Weight in a distant band can pull a mark far out, and the centre too.", "Densities of states are of both spins, and are converged to about 5%, except beside narrow peaks and in dips. Those at the Fermi level are averaged over about 0.1 eV, so beside a steep edge they take in its tail.", "The rest of the states lies in shells that aren't named, such as most elements' outer s, or in no orbital, as between the atoms. Most metals' empty p shells aren't projected on, so their neighbours' counts and shares take in part of that weight.", "The empty d shell of Ca is projected on for the shares, and not for the counts.", "The d shell of Ca is wide enough to take in part of the neighbours' states, so its weight at the Fermi level can be too high."], "values": {"filled_shells": {"Ni 3d": {"electrons_per_atom": 9.0, "centre_eV": -1.34, "lower_mark_eV": -2.5, "upper_mark_eV": -0.4}, "Zn 3d": {"electrons_per_atom": 10.0, "centre_eV": -7.06, "lower_mark_eV": -7.2, "upper_mark_eV": -6.9}}, "states_at_the_fermi_level_per_eV_per_atom": 0.72, "mean_states_per_eV_per_atom_in_ranges_from_the_fermi_level": {"−1.5 to 0 eV": 2.12, "−0.3 to 0 eV": 1.26, "0 to 0.3 eV": 0.35, "0 to 1.5 eV": 0.4}, "shares_at_the_fermi_level_percent": {"Ni 3d": 60, "Ca 3d": 17, "Zn 3d": 1, "the rest": 23}, "states_at_the_fermi_level_per_eV_per_atom_of_its_element": {"Ca 3d": 0.44, "Ni 3d": 0.79, "Zn 3d": 0.025}}, "structure": {"cell": {"a": 8.847}, "sites": [["Ca", "12e", 0.2914, 0, 0], ["Ni", "24h", 0, 0.3359, 0.3359], ["Zn", "8c", 0.25, 0.25, 0.25]], "relaxed_in": "r²SCAN", "starting_structure": "a calculated one from the Alexandria database"}, "ground_state": {"method": "r²SCAN", "program": "our DFT code", "energy_above_hull_meV_per_atom": 30, "magnetic_order": "none"}, "notes_on_the_results": {"notes": ["Within 1.5 eV of the Fermi level the density of states, per eV and atom and averaged over about 0.1 eV, is highest (3.25) at −0.45 eV. It stays above half of that from −2.43 to −0.28 eV, which reaches beyond those 1.5 eV. Within 1.5 eV of the Fermi level it is lowest (0.22) at +0.25 eV."]}, "run_times": {"this_property": ["Our DFT code, r²SCAN single point with density of states, 2 runs (22 atoms, 6×6×6 k-mesh, 11×11×11 k-mesh for the density of states): 36 to 43 s each on 16 vCPUs (Intel Xeon).", "Of these, the runs added for the analysis of the shells (methods run: r²SCAN) used 11 vCPU-minutes.", "Of these, the runs added for the analysis of the Fermi level (methods run: r²SCAN) used 9.6 vCPU-minutes.", "A calculation may also rest on runs that weren't added for it."]}}